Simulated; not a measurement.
{"series": "Core levels after a step on bare Mo(110): MMe₃ dissociates at its bond to Me", "what_changes": "the central atom M", "about": "These values are gathered from the members' own records, and the series may have further members that aren't given here. A pair of members is compared in the methods that have both. The methods disagree on it if two put it in opposite orders, each by more than any stated margin, and it's otherwise too close to tell if one is within that margin. Signs are counted likewise. A percentage is null where the mean size is within the margin. Agreement between methods doesn't show that they're right.", "quantities": [{"quantity": "C 1s binding energy from the Fermi level, in eV", "methods_and_checks": ["Plane-wave PAW DFT in VASP 6.6.1, as the difference of total energies with and without a core hole, corrected on a surface for the hole's periodic images. Each functional takes the same structure, which r²SCAN+rVV10 in our DFT code relaxed, mostly from a learned potential's proposal. Each element's binding energies are tied to one measured line, so the functionals' agreement on their size shows little, and it's their changes between members that test them. The runs have a frozen core, and on our test molecules r²SCAN's 2p shifts of Al, Si, P and S were on average 6 to 7% larger than all-electron PySCF's, by up to 0.6 eV, and some metals' were off by as large a share or more. A small shift whose initial- and final-state parts nearly cancel can be off by a larger one. A member with unlike atoms of an element gives the sort that its note names. Unless the quantity names an element, that atom can be of another element from one member to the next, as the one that binds comes first. Outside metals each face has its own zero, its vacuum level, so a change of binding energy between faces includes that of their potentials, and spectra wouldn't show it as it stands. Members can differ in their site and coverage, and their own records have the known errors."], "members": [{"member": "Al (monomer)", "note": "1s of C in CH3, bonded to 3 H, and to 3 Mo of the surface; its sort is unchecked against measurements", "r²SCAN": 284.25, "RPBE": 284.3, "PBEsol": 284.35}, {"member": "Ga", "note": "1s of C in CH3, bonded to 3 H, and to 3 Mo of the surface; its sort is unchecked against measurements", "r²SCAN": 284.2, "RPBE": 284.26, "PBEsol": 284.31}, {"member": "In", "note": "1s of C in CH3, bonded to 3 H, and to 3 Mo of the surface; its own record has a doubt; its sort is unchecked against measurements", "r²SCAN": 284.2, "RPBE": 284.25, "PBEsol": 284.31}], "agreement": {"margin": 0.1, "all methods": {"on_each_member's_sign": {"agree": 3, "disagree": 0}, "on_each_pair's_order": {"agree": 0, "disagree": 0, "too_close_to_tell": 3}}, "RPBE against r²SCAN": {"on_each_member's_sign": {"agree": 3, "disagree": 0}, "on_each_pair's_order": {"agree": 0, "disagree": 0, "too_close_to_tell": 3}, "mean_difference": 0.0533, "mean_absolute_difference_as_percent_of_the_mean_size": 0.0, "mean_absolute_difference_in_changes_between_members_as_percent_of_their_mean_size": null}, "PBEsol against r²SCAN": {"on_each_member's_sign": {"agree": 3, "disagree": 0}, "on_each_pair's_order": {"agree": 0, "disagree": 0, "too_close_to_tell": 3}, "mean_difference": 0.107, "mean_absolute_difference_as_percent_of_the_mean_size": 0.0, "mean_absolute_difference_in_changes_between_members_as_percent_of_their_mean_size": null}}}, {"quantity": "shift from the substrate's own line, of a surface atom that the species has changed, in eV", "methods_and_checks": ["Plane-wave PAW DFT in VASP 6.6.1, as the difference of total energies with and without a core hole, corrected on a surface for the hole's periodic images. Each functional takes the same structure, which r²SCAN+rVV10 in our DFT code relaxed, mostly from a learned potential's proposal. Each element's binding energies are tied to one measured line, so the functionals' agreement on their size shows little, and it's their changes between members that test them. The runs have a frozen core, and on our test molecules r²SCAN's 2p shifts of Al, Si, P and S were on average 6 to 7% larger than all-electron PySCF's, by up to 0.6 eV, and some metals' were off by as large a share or more. A small shift whose initial- and final-state parts nearly cancel can be off by a larger one. A member with unlike atoms of an element gives the sort that its note names. Unless the quantity names an element, that atom can be of another element from one member to the next, as the one that binds comes first. Outside metals each face has its own zero, its vacuum level, so a change of binding energy between faces includes that of their potentials, and spectra wouldn't show it as it stands. Members can differ in their site and coverage, and their own records have the known errors."], "members": [{"member": "Al (monomer)", "note": "3d5/2 of surface Mo bonded to 10 Mo, and to C of the species; its sort is unchecked against measurements", "r²SCAN": -0.17, "RPBE": -0.19, "PBEsol": -0.18}, {"member": "Ga", "note": "3d5/2 of surface Mo bonded to 10 Mo, and to C and Ga of the species; its sort is unchecked against measurements", "r²SCAN": -0.11, "RPBE": -0.12, "PBEsol": -0.12}, {"member": "In", "note": "3d5/2 of surface Mo bonded to H and 10 Mo, and to C and In of the species; its own record has a doubt; its sort is unchecked against measurements", "r²SCAN": 0.12, "RPBE": 0.07, "PBEsol": 0.07}], "agreement": {"margin": 0.1, "all methods": {"on_each_member's_sign": {"agree": 2, "disagree": 0, "too_close_to_tell": 1}, "on_each_pair's_order": {"agree": 2, "disagree": 0, "too_close_to_tell": 1}}, "RPBE against r²SCAN": {"on_each_member's_sign": {"agree": 2, "disagree": 0, "too_close_to_tell": 1}, "on_each_pair's_order": {"agree": 2, "disagree": 0, "too_close_to_tell": 1}, "mean_difference": -0.0267, "mean_absolute_difference_as_percent_of_the_mean_size": 20.0, "mean_absolute_difference_in_changes_between_members_as_percent_of_their_mean_size": 13.8}, "PBEsol against r²SCAN": {"on_each_member's_sign": {"agree": 2, "disagree": 0, "too_close_to_tell": 1}, "on_each_pair's_order": {"agree": 2, "disagree": 0, "too_close_to_tell": 1}, "mean_difference": -0.0233, "mean_absolute_difference_as_percent_of_the_mean_size": 17.5, "mean_absolute_difference_in_changes_between_members_as_percent_of_their_mean_size": 13.8}}}]}